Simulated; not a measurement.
{"formula": "RuRh2Pd", "space_group": "R-3m", "property": "orbital make-up of the electronic states", "method": {"name": "r²SCAN, with Löwdin's projections of the states", "program": "our DFT code", "known_error": "In our tests on 61 crystals, our DFT code and VASP agreed within 0.05 eV on a centre and 1 point on a share nine times in ten, but another choice of orbitals often changes a share by 10 to 60% of itself, and typically moves a centre by 0.1 eV, or by 0.3 for an early metal's d and 0.7 for a metal's p."}, "notes": ["Our DFT code projects the states on free atoms' orbitals, made orthogonal by Löwdin's method, and our own script averages over energy, so counts and shares are approximate.", "A shell's centre is the mean energy of the middle 80% of its filled states, over all its element's atoms, and its marks are the means around their 10% and 90% points. Its count includes its share of the bonds, so a formally empty shell has one too.", "Energies are from the Fermi level, and states are counted down to −12 eV. A shell may have gaps between its marks, so its centre is a mean and needn't be a level. Weight in a distant band can pull a mark far out, and the centre too.", "Densities of states are of both spins, and are converged to about 5%, except beside narrow peaks and in dips. Those at the Fermi level are averaged over about 0.1 eV, so beside a steep edge they take in its tail.", "The rest of the states lies in shells that aren't named, such as most elements' outer s, or in no orbital, as between the atoms. Most metals' empty p shells aren't projected on, so their neighbours' counts and shares take in part of that weight."], "values": {"filled_shells": {"Ru 4d": {"electrons_per_atom": 7.1, "centre_eV": -3.34, "lower_mark_eV": -5.7, "upper_mark_eV": -0.7}, "Rh 4d": {"electrons_per_atom": 8.1, "centre_eV": -3.04, "lower_mark_eV": -5.4, "upper_mark_eV": -0.7}, "Pd 4d": {"electrons_per_atom": 9.2, "centre_eV": -3.02, "lower_mark_eV": -5.2, "upper_mark_eV": -0.8}}, "states_at_the_fermi_level_per_eV_per_atom": 0.94, "mean_states_per_eV_per_atom_in_ranges_from_the_fermi_level": {"−1.5 to 0 eV": 1.25, "−0.3 to 0 eV": 0.99, "0 to 0.3 eV": 1.07, "0 to 1.5 eV": 1.04}, "shares_at_the_fermi_level_percent": {"Rh 4d": 49, "Ru 4d": 27, "Pd 4d": 17, "the rest": 8}, "states_at_the_fermi_level_per_eV_per_atom_of_its_element": {"Ru 4d": 1.01, "Rh 4d": 0.92, "Pd 4d": 0.64}}, "structure": {"cell": {"a": 2.699, "c": 26.546}, "sites": [["Ru", "3a", 0, 0, 0], ["Rh", "6c", 0, 0, 0.2533], ["Pd", "3b", 0, 0, 0.5]], "relaxed_in": "r²SCAN", "starting_structure": "a calculated one from the Alexandria database"}, "ground_state": {"method": "r²SCAN", "program": "our DFT code", "energy_above_hull_meV_per_atom": 28, "magnetic_order": "none"}, "notes_on_the_results": {"notes": ["Within 1.5 eV of the Fermi level the density of states, per eV and atom and averaged over about 0.1 eV, is highest (1.51) at −1.30 eV. Within 1.5 eV of the Fermi level it is lowest (0.30) at the upper end of that range."]}, "run_times": {"this_property": ["Our DFT code, r²SCAN single point with density of states (4 atoms, 15×15×15 k-mesh, 28×28×28 k-mesh for the density of states): 20 s on 16 vCPUs (AMD EPYC)."]}}